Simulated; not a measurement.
{"formula": "Mn3CoIr12", "space_group": "P4/mmm", "property": "electric field gradients and quadrupole couplings", "method": {"name": "r²SCAN", "program": "dft", "known_error": "These runs use the DFT code's usual PAW data, as the ground state did."}, "notes": ["The gradients are for atoms at rest. Vzz is the tensor's principal value of largest size. A coupling is the size of eQVzz/h, for the isotope's tabulated quadrupole moment Q (Stone, IAEA, INDC(NDS)-0833, 2021). A site's number counts its element's sites in the structure's order.", "Spin–orbit coupling is left out, which can move the gradients at and beside Ir. In our tests it moved some heavy elements' by next to nothing, and Bi's in Bi₂Se₃ by over half.", "The gradients are those of the magnetic state, whose order, uneven filling of the orbitals or slight distortion can give a site a gradient or an asymmetry that the structure's symmetry forbids. Where it makes a site's atoms differ, the largest is given. An NQR line leaves out the hyperfine field of that order, which would split it.", "The remaining notes are on the crystal's structure and ground state.", "r²SCAN puts the magnetic metals Cr, Fe and Co too low in energy beside many of their compounds, so one that has been made can seem unstable, most of all where that element is among its competing phases.", "r²SCAN can give a metal moments that are too large, or that the real one lacks, and can choose the wrong order."], "caution": "Some of these results are doubtful; see the notes after them.", "values": {"sites": {"Mn1": {"Vzz_1e21_V_per_m2": -1.51, "asymmetry": 0.0, "isotope": "55Mn", "quadrupole_coupling_size_MHz": 12.0, "highest_NQR_line_MHz": 3.61}, "Mn2": {"Vzz_1e21_V_per_m2": -1.24, "asymmetry": 0.0, "isotope": "55Mn", "quadrupole_coupling_size_MHz": 9.92, "highest_NQR_line_MHz": 2.98}, "Co": {"Vzz_1e21_V_per_m2": -1.53, "asymmetry": 0.0, "isotope": "59Co", "quadrupole_coupling_size_MHz": 15.6, "highest_NQR_line_MHz": 3.34}, "Ir1": {"Vzz_1e21_V_per_m2": -6.23, "asymmetry": 0.0, "Vzz_axis": "along c", "isotope": "191Ir", "quadrupole_coupling_size_MHz": 123, "highest_NQR_line_MHz": 61.4}, "Ir2": {"Vzz_1e21_V_per_m2": -7.29, "asymmetry": 0.0, "Vzz_axis": "along c", "isotope": "191Ir", "quadrupole_coupling_size_MHz": 144, "highest_NQR_line_MHz": 71.9}, "Ir3": {"Vzz_1e21_V_per_m2": -6.88, "asymmetry": 0.0, "Vzz_axis": "along c", "isotope": "191Ir", "quadrupole_coupling_size_MHz": 136, "highest_NQR_line_MHz": 67.9}, "Ir4": {"Vzz_1e21_V_per_m2": -2.29, "asymmetry": 0.49, "Vzz_axis": "at right angles to c", "isotope": "191Ir", "quadrupole_coupling_size_MHz": 45.2, "highest_NQR_line_MHz": 23.5}, "Ir5": {"Vzz_1e21_V_per_m2": -6.46, "asymmetry": 0.22, "Vzz_axis": "at right angles to c", "isotope": "191Ir", "quadrupole_coupling_size_MHz": 128, "highest_NQR_line_MHz": 64.3}}}, "structure": {"cell": {"a": 3.808, "c": 15.265}, "sites": [["Mn", "1a", 0, 0, 0], ["Mn", "2g", 0, 0, 0.2522], ["Co", "1b", 0, 0, 0.5], ["Ir", "1c", 0.5, 0.5, 0], ["Ir", "1d", 0.5, 0.5, 0.5], ["Ir", "2h", 0.5, 0.5, 0.2509], ["Ir", "4i", 0, 0.5, 0.1257], ["Ir", "4i", 0, 0.5, 0.377]], "relaxed_in": "r²SCAN", "starting_structure": "a calculated one from the Alexandria database"}, "ground_state": {"method": "r²SCAN", "program": "dft", "energy_above_hull_meV_per_atom": 30, "magnetic_order": "ferrimagnetic"}, "notes_on_the_results": {"notes": ["At Ir1, a coarser mesh of k-points changes the gradient by 6%.", "At Ir4, a coarser mesh of k-points changes the gradient by 12%.", "By Löwdin's projections in the DFT code, Ir2's d orbitals hold 7.91 electrons, and dxy + dx²−y² − (dxz + dyz)/2 − dz² is +0.09, with z along the axis of Vzz; Ir3's d orbitals hold 7.95 electrons, and dxy + dx²−y² − (dxz + dyz)/2 − dz² is +0.09, with z along the axis of Vzz; Ir5's d orbitals hold 7.93 electrons, and dxy + dx²−y² − (dxz + dyz)/2 − dz² is +0.08, with z along the axis of Vzz. These counts move charge from anions to cations, so they compare only between sites with like neighbours, and to about 0.03 electron. A positive imbalance makes Vzz more positive, but uneven p orbitals, which aren't counted, often outweigh it.", "The gradient at Ir1, Ir2, Ir3, Ir4 and Ir5 is less sure than the known error says.", "At Mn1, Mn2 and Co, a coarser mesh of k-points may change the gradient by up to a quarter, or by 0.04 × 10²¹ V/m² where it is small."]}, "run_times": {"this_property": ["r²SCAN single point with electric field gradients (16 atoms, 864 k-points, spin-polarised): 58 s on 16 vCPUs (Intel Xeon).", "r²SCAN single point with electric field gradients on a coarser k-mesh as a check (16 atoms, 392 k-points, spin-polarised): 3.0 min on 4 vCPUs (Intel Xeon).", "r²SCAN single point (16 atoms, 972 k-points, spin-polarised): 2.3 min on 16 vCPUs (Intel Xeon).", "Together these used 64 vCPU-minutes."]}}